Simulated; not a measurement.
{"formula": "CsLa2CuTeSe3", "space_group": "Cmcm", "property": "Bader charges", "method": {"name": "r²SCAN+rVV10, with Bader's analysis of the density", "program": "our DFT code", "known_error": "In our tests on over 100 crystals, our DFT code's and VASP's mean charges of an element differed by 0.01 e in the median, and by about 0.3 e at most, in perchlorates, where our DFT code's match a calculation with all the electrons."}, "notes": ["Sites are numbered by element in the order of the structure's list, and are given only where an element's atoms differ by 0.05 e or more.", "A Bader charge is not an oxidation state: in a salt it's usually smaller, and in an alloy it also counts how the atoms share the space.", "Our own script averages the atoms' charges, and gives any maximum of the density on a bond between two like atoms of a non-metal or metalloid to those atoms.", "The values leave out spin–orbit coupling.", "The remaining notes are on the crystal's structure and ground state.", "r²SCAN+rVV10 puts Cu's and Ag's filled d levels too high, so such a compound's gap is typically 0.6 to 1.1 eV too narrow, and can close."], "structure": {"cell": {"a": 4.4, "b": 15.438, "c": 14.856}, "sites": [["Cs", "4c", 0, 0.0992, 0.25], ["La", "8f", 0, 0.3569, 0.0639], ["Cu", "4c", 0, 0.8308, 0.25], ["Te", "4a", 0, 0, 0], ["Se", "4c", 0, 0.4147, 0.25], ["Se", "8f", 0, 0.2622, 0.6147]], "relaxed_in": "r²SCAN+rVV10", "starting_structure": "a calculated one from the Open Quantum Materials Database"}, "values": {"mean_charges_e": {"Cs": 0.79, "La": 1.79, "Cu": 0.35, "Te": -1.25, "Se": -1.16}, "charges_of_unlike_sites_e": {"Se1": -1.09, "Se2": -1.19}, "mean_basin_volumes_Å3": {"Cs": 37.0, "La": 22.4, "Cu": 15.9, "Te": 50.3, "Se": 34.8}}, "ground_state": {"method": "r²SCAN+rVV10", "program": "our DFT code", "energy_above_hull_meV_per_atom": 8, "magnetic_order": "none"}, "run_times": {"this_property": ["Our DFT code, r²SCAN+rVV10 single point with Bader charges (16 atoms, 80 k-points): 27 s on 16 vCPUs (Intel Xeon)."]}}